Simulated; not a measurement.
{"formula": "SrMg30NiO32", "space_group": "P4/mmm", "property": "electric field gradients and quadrupole couplings", "method": {"name": "r²SCAN+U (U = 2.4 eV on Ni)", "program": "our DFT code", "known_error": "In our tests on 74 crystals, none a known magnet or with a U, 83 quadrupole couplings lay typically 10% from the measured ones, but small ones can be far off, and in four salts with nearly degenerate d orbitals Fe's Mössbauer splittings were mostly 1.6 to 3 times too large."}, "notes": ["The gradients are for atoms at rest. Vzz is the tensor's principal value of largest size. A coupling is the size of eQVzz/h, for the isotope's tabulated quadrupole moment Q (Stone, IAEA, INDC(NDS)-0833, 2021). A site's number counts its element's sites in the structure's order.", "The gradient at Ni is less sure than the known error says. In our repeats of gradients over 0.3 × 10²¹ V/m² that passed our other checks, our DFT code's and VASP's sizes differed by over a quarter at 17 of 48 sites of Ni and 12 of 44 of Ir, against 4% of all others.", "The gradients are those of the magnetic state, whose order, uneven filling of the orbitals or slight distortion can give a site a gradient or an asymmetry that the structure's symmetry forbids. Where it makes a site's atoms differ, the largest is given. An NQR line leaves out the hyperfine field of that order, which would split it.", "The remaining notes are on the crystal's structure and ground state.", "In our tests on oxides of divalent Mn or Ni, the gap in r²SCAN with a U was mostly too narrow, by up to 1.8 eV.", "r²SCAN+U can choose the wrong magnetic order, or give one to a crystal that really has none."], "caution": "Some of these results are doubtful; see the notes after them.", "structure": {"cell": {"a": 8.492, "c": 8.493}, "sites": [["Sr", "1a", 0, 0, 0], ["Mg", "1b", 0, 0, 0.5], ["Mg", "1d", 0.5, 0.5, 0.5], ["Mg", "2e", 0, 0.5, 0.5], ["Mg", "2f", 0, 0.5, 0], ["Mg", "4j", 0.2557, 0.2557, 0], ["Mg", "4k", 0.2507, 0.2507, 0.5], ["Mg", "8s", 0.2552, 0, 0.255], ["Mg", "8t", 0.2511, 0.5, 0.25], ["Ni", "1c", 0.5, 0.5, 0], ["O", "2g", 0, 0, 0.2705], ["O", "2h", 0.5, 0.5, 0.2521], ["O", "4i", 0, 0.5, 0.2536], ["O", "4l", 0.2706, 0, 0], ["O", "4m", 0.2538, 0, 0.5], ["O", "4n", 0.2525, 0.5, 0], ["O", "4o", 0.2512, 0.5, 0.5], ["O", "8r", 0.2501, 0.2501, 0.2496]], "relaxed_in": "r²SCAN+U (U = 2.4 eV on Ni)", "starting_structure": "a calculated one from the Materials Project"}, "values": {"sites": {"Sr": {"Vzz_1e21_V_per_m2": -0.036, "asymmetry": 0.0, "isotope": "87Sr", "quadrupole_coupling_size_MHz": 0.268, "highest_NQR_line_MHz": 0.045}, "Mg1": {"Vzz_1e21_V_per_m2": -3.24, "asymmetry": 0.0, "Vzz_axis": "along c (towards a neighbouring O)", "isotope": "25Mg", "quadrupole_coupling_size_MHz": 15.6, "highest_NQR_line_MHz": 4.68}, "Mg2": {"Vzz_1e21_V_per_m2": 0.129, "asymmetry": 0.0, "Vzz_axis": "along c (towards a neighbouring O)", "isotope": "25Mg", "quadrupole_coupling_size_MHz": 0.621, "highest_NQR_line_MHz": 0.186}, "Mg3": {"Vzz_1e21_V_per_m2": 0.54, "asymmetry": 0.05, "Vzz_axis": "at right angles to c (towards a neighbouring O)", "isotope": "25Mg", "quadrupole_coupling_size_MHz": 2.61, "highest_NQR_line_MHz": 0.783}, "Mg4": {"Vzz_1e21_V_per_m2": -3.3, "asymmetry": 0.05, "Vzz_axis": "at right angles to c (towards a neighbouring O)", "isotope": "25Mg", "quadrupole_coupling_size_MHz": 15.9, "highest_NQR_line_MHz": 4.76}, "Mg5": {"Vzz_1e21_V_per_m2": 0.33, "asymmetry": 0.86, "Vzz_axis": "at right angles to c", "isotope": "25Mg", "quadrupole_coupling_size_MHz": 1.61, "highest_NQR_line_MHz": 0.436}, "Mg6": {"Vzz_1e21_V_per_m2": 0.082, "asymmetry": 0.89, "Vzz_axis": "along c (towards a neighbouring O)", "isotope": "25Mg", "quadrupole_coupling_size_MHz": 0.394, "highest_NQR_line_MHz": 0.106}, "Mg7": {"Vzz_1e21_V_per_m2": -0.32, "asymmetry": 0.7, "Vzz_axis": "at 44° to its shortest bond (to O)", "isotope": "25Mg", "quadrupole_coupling_size_MHz": 1.52, "highest_NQR_line_MHz": 0.422}, "Mg8": {"Vzz_1e21_V_per_m2": -0.013, "asymmetry": 0.4, "Vzz_axis": "at 39° to its shortest bond (to O)", "isotope": "25Mg", "quadrupole_coupling_size_MHz": 0.063, "highest_NQR_line_MHz": 0.018}, "Ni": {"Vzz_1e21_V_per_m2": 1.67, "asymmetry": 0.0, "isotope": "61Ni", "quadrupole_coupling_size_MHz": 6.56, "highest_NQR_line_MHz": 3.28}, "O1": {"Vzz_1e21_V_per_m2": -4.04, "asymmetry": 0.0, "isotope": "17O", "quadrupole_coupling_size_MHz": 2.5, "highest_NQR_line_MHz": 0.751}, "O2": {"Vzz_1e21_V_per_m2": 2.11, "asymmetry": 0.0, "isotope": "17O", "quadrupole_coupling_size_MHz": 1.31, "highest_NQR_line_MHz": 0.392}, "O3": {"Vzz_1e21_V_per_m2": 0.69, "asymmetry": 0.1, "isotope": "17O", "quadrupole_coupling_size_MHz": 0.426, "highest_NQR_line_MHz": 0.128}, "O4": {"Vzz_1e21_V_per_m2": -4.0, "asymmetry": 0.01, "isotope": "17O", "quadrupole_coupling_size_MHz": 2.47, "highest_NQR_line_MHz": 0.742}, "O5": {"Vzz_1e21_V_per_m2": 0.68, "asymmetry": 0.22, "isotope": "17O", "quadrupole_coupling_size_MHz": 0.423, "highest_NQR_line_MHz": 0.126}, "O6": {"Vzz_1e21_V_per_m2": 2.19, "asymmetry": 0.44, "isotope": "17O", "quadrupole_coupling_size_MHz": 1.35, "highest_NQR_line_MHz": 0.392}, "O7": {"Vzz_1e21_V_per_m2": -0.195, "asymmetry": 0.25, "isotope": "17O", "quadrupole_coupling_size_MHz": 0.12, "highest_NQR_line_MHz": 0.036}, "O8": {"Vzz_1e21_V_per_m2": 0.142, "asymmetry": 0.49, "isotope": "17O", "quadrupole_coupling_size_MHz": 0.088, "highest_NQR_line_MHz": 0.025}}}, "ground_state": {"method": "r²SCAN+U", "program": "our DFT code", "energy_above_hull_meV_per_atom": 43, "magnetic_order": "ferromagnetic", "kind_of_order_is_decided_in_this_method": false}, "notes_on_the_results": {"notes": ["Where the asymmetry is near 1, Vzz's sign and axis say little.", "The remaining notes are on the crystal's structure and ground state.", "The magnetic order is undecided, since the lowest states are too close to rank with confidence. The spins lie 8.5 Å or more apart and hardly couple, so they would be paramagnetic at all but the lowest temperatures.", "The gap depends on the order: in r²SCAN+U and on the same k-points, another state, with opposed spins and no net moment, has a gap that is 0.06 eV wider."]}, "run_times": {"this_property": ["Our DFT code, r²SCAN+U single point with electric field gradients (64 atoms, 90 k-points, spin-polarised): 2.1 min on 16 vCPUs (Intel Xeon)."]}}